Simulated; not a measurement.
{"subject": "InAlP₂ with Sn on 6.25% of the Al sites (6.8×10²⁰ cm⁻³)", "series": ["Dopants on 6.25% of the Al sites of InAlP₂ (6.8×10²⁰ cm⁻³)", "Sn on Al in InAlP₂"], "host": {"name": "InAlP₂", "space_group": "P-4m2", "conventional_vectors_ang": {"a": [0.0, -4.016, 0.0], "b": [4.016, 0.0, 0.0], "c": [0.0, 0.0, 5.694]}, "about": "Its lattice was relaxed beforehand in our DFT code, with r²SCAN. It's an ordered model of an alloy whose real crystals are usually disordered.", "conduction_edge_at": "M", "valence_edge_at": "Γ"}, "cell": {"about": "One neutral dopant in a periodic cell with the undoped lattice, so the dopants form an ordered array, all of them substitutional, with no pairs, clusters or compensating defects. It doesn't show whether so much can be dissolved, or how much of it would be active in a real sample. In particular, one neutral dopant can't form a negative DX centre by taking another's electron.", "formula": "In16Al15P32Sn", "nearest_dopants_apart_ang": 11.4, "vectors_ang": [[0.0, 0.0, -11.388], [8.033, 8.033, 5.694], [8.033, -8.033, -5.694]]}, "structure": {"method": "r²SCAN in VASP 6.6.1 (our patched build), on a k-mesh of 3×3×3, through Γ, with our own optimiser. PBEsol first relaxed 6 starts with no symmetry in a cell of 64 atoms: the dopant on its site, with its neighbours moved out or in, with a bond broken in either of two ways, and shaken. r²SCAN then relaxed the lowest few there, each with the symmetry that it nearly had, and the best once more with no symmetry and a bond stretched. A form with less symmetry is taken only if it's lower by about 0.03 eV. In r²SCAN, a dopant whose valence differs from the replaced atom's began with a moment, and unless one is given lost it, or was lower without it. A hybrid's own relaxation, which wasn't run, might trap a carrier that this leaves free.", "site": "Al site, beside 4 P", "point_group": "-42m", "keeps_the_site's_symmetry": true, "dopant's_move_ang": 0.0, "bonds_ang": ["P 2.610", "P 2.610", "P 2.610", "P 2.610"], "moment_bohr_magnetons": 0.93, "the_replaced_atom's_bonds_ang": ["P 2.389", "P 2.389", "P 2.389", "P 2.389"], "atoms_near_the_dopant_ang": ["Sn 0.000 0.000 0.000", "P -2.190 0.000 -1.419", "P 0.000 -2.190 1.419", "P 2.190 0.000 -1.419", "P 0.000 2.190 1.419", "Al 4.074 0.000 0.000", "Al -4.074 0.000 0.000", "Al 0.000 4.074 0.000", "Al 0.000 -4.074 0.000", "In -2.034 -2.041 -2.894", "In 2.034 -2.041 -2.894", "In -2.034 2.041 -2.895", "In 2.034 2.041 -2.895", "In -2.041 -2.034 2.895", "In 2.041 -2.034 2.895", "In -2.041 2.034 2.894", "In 2.041 2.034 2.895"]}, "lattice_strain": {"method": "r²SCAN in VASP 6.6.1 (our patched build): the doped cell's stress, less the undoped cell's and corrected for the plane waves' cutoff and the forces left on its atoms, over the host's stiffness. This is the strain that would free the cell, to first order, averaged over the dopant's orientations. It includes the free carriers' own effect. The bands below are at the undoped lattice, and the gap's further change is the undoped host's under this strain, in r²SCAN.", "known_error": "Against measured lattices, for 17 dopants in Si, Ge, diamond, GaAs, GaSb and two oxides, the median error in the strain over the dopants' density was 0.25 Å³, or 9%, with every sign right, which passed our check. In those oxides, Nb's in SrTiO₃ was 1% too large, and Sn's in In₂O₃ 37% too small. It has no layered host.", "mean_linear_strain_percent": 0.362, "by_axis_percent": {"across c": 0.422, "along c": 0.243}, "linear_strain_over_the_dopants'_density_ang3": 5.33, "gap's_further_change_eV": 0.025}, "bands": {"method": "Each method is a self-consistent run in VASP 6.6.1 (our patched build) on the structure above, with a Gaussian smearing of 0.08 eV and no spin–orbit coupling. Our own script unfolds its orbitals by projecting them on the host's Bloch states. A doped cell's band edge is where most of the weight of the host's edge state has gone, so the dopant's own states may lie in the gap beyond it. Where the dopant splits degenerate states, an edge or valley is the mean of those that fold onto one k-point of the cell. Changes are from the same cell with no dopant, and an edge's own shift is against the mean potential at the cores of the host's atoms beyond the dopant's neighbours. A share on an atom is that of the weight within all the atoms' spheres. Carriers count as free where over half of their orbital (or 35%, if that gives a whole number of them) lies on the host's few states nearest the edge, or nearly all on its nearest dozen, and the edge itself holds some. Two filled orbitals that share one such state evenly count as one. The plane waves reach 330 eV, with the PAW files Al_GW, In_d_GW, P_GW and Sn_d. Levels are from the doped cell's valence edge, and their ranges are over the k-points that were run. The dopant's own are the states with over a quarter of their weight on it, within the energies that were looked at.", "known_error": "Which of a dopant's carriers are bound, and its own levels, weren't checked against measurements, and one dopant in a cell can't be a mixture of charge states. Mo on 6.25% of In₂O₃'s In sites has no free electrons here in HSE06, though measured Mo-doped films have 2 to 5×10²⁰ cm⁻³. In our tests on F in ZnO and Al in Si, a cutoff of 620 eV with finer grids moved the meta-GGAs' change of gap, Fermi level and mass by at most 1%. For Al in 54 atoms of Si, a finer k-mesh moved HSE06's by 3%, 1% and under 1%. The array's shape matters. For 147 dopants in two shapes of cell, scaled to one concentration, r²SCAN's change of gap differed by a median of 0.012 eV (28% of it), and for one in ten by over 0.04 eV, or more than its own size. ", "HSE06, a screened hybrid": {"k_mesh": "2×2×2, shifted off Γ", "spin": "It was started with a moment, and the array's moments are all parallel. An edge's level is the two spins' mean.", "outcome": "It gives no free carriers.", "moment_bohr_magnetons": {"cell": 1.0, "in_the_dopant's_sphere": 0.17, "in_its_neighbours'": 0.33}, "undoped_gap_eV": 2.267, "gap_change_eV": -0.008, "conduction_edge": {"shift_eV": -0.031, "weight_kept_percent": 99, "on_the_dopant_percent": 3.4, "minority_spin_over_majority_eV": 0.02}, "valence_edge": {"shift_eV": -0.023, "weight_kept_percent": 99, "on_the_dopant_percent": 0.6, "minority_spin_over_majority_eV": 0.018}, "gap_between_the_cell's_filled_and_empty_bands_at_the_k_points_run_eV": 0.178, "next_valleys": [{"band": "conduction", "at": "0.21 of the way from Γ to Z", "from_the_edge_when_undoped_eV": 0.135, "change_eV": -0.031}, {"band": "conduction", "at": "R", "from_the_edge_when_undoped_eV": 0.323, "change_eV": 0.018}], "impurity_bands_in_the_gap": [{"spin": "majority", "mean_eV": 1.95, "range_eV": [1.78, 2.07], "filled_percent": 100, "on_the_dopant_percent": 31, "on_its_neighbours_percent": 45, "can_hold_electrons": 1}], "dopant's_own_levels": [{"shell": "s", "lies": "in the gap", "spin": "majority", "mean_eV": 1.95, "range_eV": [1.86, 2.07], "filled_percent": 100, "on_the_dopant_percent": 31}], "energies_looked_at_eV": [-1.2, 4.4], "notes": ["The cell's own gap is narrower than that between these edges, since other states lie between them."]}, "r²SCAN, a meta-GGA": {"k_mesh": "5×5×5, through Γ", "spin": "It was started with a moment, and the array's moments are all parallel. An edge's level is the two spins' mean.", "outcome": "The dopant mixes so strongly with the host's conduction band that its electrons are neither clearly free nor clearly bound, so they are given no number, Fermi level or mass.", "moment_bohr_magnetons": {"cell": 0.95, "in_the_dopant's_sphere": 0.15, "in_its_neighbours'": 0.32}, "undoped_gap_eV": 1.919, "gap_change_eV": -0.007, "conduction_edge": {"shift_eV": -0.031, "weight_kept_percent": 99, "on_the_dopant_percent": 3.5, "minority_spin_over_majority_eV": 0.015}, "valence_edge": {"shift_eV": -0.024, "weight_kept_percent": 99, "on_the_dopant_percent": 0.5, "minority_spin_over_majority_eV": 0.015}, "gap_between_the_cell's_filled_and_empty_bands_at_the_k_points_run_eV": 0.021, "next_valleys": [{"band": "conduction", "at": "0.21 of the way from Γ to Z", "from_the_edge_when_undoped_eV": 0.133, "change_eV": -0.037}, {"band": "conduction", "at": "R", "from_the_edge_when_undoped_eV": 0.264, "change_eV": 0.018}], "impurity_bands_in_the_gap": [{"spin": "majority", "mean_eV": 1.79, "range_eV": [1.62, 1.88], "filled_percent": 95, "on_the_dopant_percent": 29, "on_its_neighbours_percent": 45, "can_hold_electrons": 1}], "dopant's_own_levels": [{"shell": "s", "lies": "in the gap", "spin": "majority", "mean_eV": 1.79, "range_eV": [1.65, 1.88], "filled_percent": 95, "on_the_dopant_percent": 29}], "energies_looked_at_eV": [-1.2, 4.1]}, "TASK, a meta-GGA made for band gaps": {"k_mesh": "5×5×5, through Γ", "spin": "It was started with a moment, and the array's moments are all parallel. An edge's level is the two spins' mean.", "outcome": "It gives no free carriers.", "moment_bohr_magnetons": {"cell": 1.0, "in_the_dopant's_sphere": 0.17, "in_its_neighbours'": 0.36}, "undoped_gap_eV": 2.309, "gap_change_eV": 0.051, "conduction_edge": {"shift_eV": 0.03, "weight_kept_percent": 98, "on_the_dopant_percent": 0.4, "minority_spin_over_majority_eV": 0.011}, "valence_edge": {"shift_eV": -0.02, "weight_kept_percent": 99, "on_the_dopant_percent": 0.5, "minority_spin_over_majority_eV": 0.023}, "gap_between_the_cell's_filled_and_empty_bands_at_the_k_points_run_eV": 0.203, "next_valleys": [{"band": "conduction", "at": "0.21 of the way from Γ to Z", "from_the_edge_when_undoped_eV": 0.373, "change_eV": -0.088}, {"band": "conduction", "at": "R", "from_the_edge_when_undoped_eV": 0.367, "change_eV": -0.039}], "conduction_band_at_the_level_that_one_electron_for_each_dopant_would_reach": {"slope_over_the_undoped_band's": 1.04, "at_each_pair_of_k_points": [0.99, 0.99, 0.94, 1.18], "with_only_the_seven_nearest_put_down_to_the_array": 1.01, "with_the_array's_own_slowing": 0.97, "weight_kept_percent": 96, "on_the_dopant_percent": 5.4, "mostly_in_its_shell": "p", "on_the_replaced_atom_when_undoped_percent": 1.0}, "impurity_bands_in_the_gap": [{"spin": "majority", "mean_eV": 2.07, "range_eV": [1.94, 2.15], "filled_percent": 100, "on_the_dopant_percent": 29, "on_its_neighbours_percent": 50, "can_hold_electrons": 1}], "dopant's_own_levels": [{"shell": "s", "lies": "in the gap", "spin": "majority", "mean_eV": 2.07, "range_eV": [1.96, 2.15], "filled_percent": 100, "on_the_dopant_percent": 29}, {"shell": "s", "lies": "in the conduction band", "spin": "minority", "mean_eV": 2.5, "range_eV": [2.39, 2.58], "filled_percent": 0, "on_the_dopant_percent": 29}], "energies_looked_at_eV": [-1.1, 4.7], "notes": ["The cell's own gap is narrower than that between these edges, since other states lie between them.", "This method puts another state lowest at the conduction edge's k-point than the others do, so its edge and its change of gap are that state's."]}, "LAK, a meta-GGA made for gaps and bonding": {"k_mesh": "5×5×5, through Γ", "spin": "It was started with a moment, and the array's moments are all parallel. An edge's level is the two spins' mean.", "outcome": "It gives no free carriers.", "moment_bohr_magnetons": {"cell": 1.0, "in_the_dopant's_sphere": 0.17, "in_its_neighbours'": 0.34}, "undoped_gap_eV": 2.322, "gap_change_eV": -0.01, "conduction_edge": {"shift_eV": -0.032, "weight_kept_percent": 99, "on_the_dopant_percent": 3.7, "minority_spin_over_majority_eV": 0.016}, "valence_edge": {"shift_eV": -0.022, "weight_kept_percent": 99, "on_the_dopant_percent": 0.5, "minority_spin_over_majority_eV": 0.016}, "gap_between_the_cell's_filled_and_empty_bands_at_the_k_points_run_eV": 0.218, "next_valleys": [{"band": "conduction", "at": "0.21 of the way from Γ to Z", "from_the_edge_when_undoped_eV": 0.137, "change_eV": -0.04}, {"band": "conduction", "at": "R", "from_the_edge_when_undoped_eV": 0.323, "change_eV": 0.019}], "impurity_bands_in_the_gap": [{"spin": "majority", "mean_eV": 2.0, "range_eV": [1.85, 2.09], "filled_percent": 100, "on_the_dopant_percent": 30, "on_its_neighbours_percent": 47, "can_hold_electrons": 1}], "dopant's_own_levels": [{"shell": "s", "lies": "in the gap", "spin": "majority", "mean_eV": 2.0, "range_eV": [1.87, 2.09], "filled_percent": 100, "on_the_dopant_percent": 30}], "energies_looked_at_eV": [-1.2, 4.4], "notes": ["The cell's own gap is narrower than that between these edges, since other states lie between them."]}, "agreement": "The methods that give one agree on the number of free carriers. At the undoped lattice the gap changes by no more than 0.01 eV in HSE06 and r²SCAN, and widens in TASK, and narrows in LAK."}, "run_times": ["PBEsol relaxation of a doped cell in VASP, 6 runs (64 atoms): 368 to 701 s each on 8 vCPUs (AMD EPYC, Intel Xeon).", "r²SCAN relaxation of a doped cell in VASP, 2 runs (64 atoms): 1,180 to 2,981 s each on 32 vCPUs (AMD EPYC, Intel Xeon).", "r²SCAN stress of the doped cell in VASP (64 atoms): 2,045 s on 32 vCPUs (AMD EPYC).", "r²SCAN stress of the undoped cell in VASP (64 atoms): 1,398 s on 32 vCPUs (AMD EPYC).", "r²SCAN bands of the doped cell in VASP (64 atoms): 1,755 s on 32 vCPUs (AMD EPYC).", "r²SCAN bands of the undoped cell in VASP (64 atoms): 928 s on 32 vCPUs (Intel Xeon).", "TASK bands of the doped cell in VASP (64 atoms): 2,476 s on 32 vCPUs (AMD EPYC).", "TASK bands of the undoped cell in VASP (64 atoms): 1,094 s on 32 vCPUs (Intel Xeon).", "LAK bands of the doped cell in VASP (64 atoms): 2,813 s on 32 vCPUs (Intel Xeon).", "LAK bands of the undoped cell in VASP (64 atoms): 1,363 s on 32 vCPUs (AMD EPYC).", "HSE06 bands of the doped cell in VASP (64 atoms): 14,617 s on 32 vCPUs (Intel Xeon).", "HSE06 bands of the undoped cell in VASP (64 atoms): 7,616 s on 32 vCPUs (Intel Xeon)."]}